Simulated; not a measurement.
{"formula": "V5MoAl2", "space_group": "I4/mmm", "property": "magnetic moments under pressure", "method": {"name": "r²SCAN, from cells of slightly less and more volume with the shape and atoms relaxed, at 0 K", "program": "dft", "known_error": "In our tests of r²SCAN on three strongly magnetic metals, the net moment's fall with pressure was within 12% of the measured one in two of them, but three times too small in YFe₂, and in 29 crystals whose d ln m/d ln V was 1 or more, another meta-GGA found no magnetic order in half, and typically differed by a factor of two in the rest."}, "notes": ["r²SCAN can give V, Cr or Mn moments that are too large, or that the real metal lacks, and may then make it far too soft. In one test, on ten metals in which a third or more of the atoms were of those elements and had at least 1 μB, three bulk moduli were 24 to 43% below the measured ones, and the rest within 18%.", "The remaining notes are on the crystal's structure and ground state.", "r²SCAN can give a metal moments that are too large, or that the real one lacks, and can choose the wrong order."], "structure": {"cell": {"a": 4.394, "c": 11.832}, "sites": [["V", "2a", 0, 0, 0], ["V", "8g", 0, 0.5, 0.1171], ["Mo", "2b", 0, 0, 0.5], ["Al", "4e", 0, 0, 0.2494]], "relaxed_in": "r²SCAN", "starting_structure": "a calculated one from the Alexandria database"}, "values": {"log_moment_slope_with_log_volume": 3.01, "hydrostatic_bulk_modulus_GPa": 154}, "ground_state": {"method": "r²SCAN", "program": "dft", "energy_above_hull_meV_per_atom": 64, "magnetic_order": "antiferromagnetic"}, "notes_on_the_results": {"notes": ["With 2% less and more volume (steps of 0.02 in ln V), and the shape and atoms relaxed, in the same magnetic order, the pressure changes by +3.20 and −2.95 GPa, which is a bulk modulus of 154 GPa. Each 1% of volume changes a by 0.29% and c by 0.43%.", "The integral of the spin density's size, which is 0.69 μB per atom, changes by −6.19% when squeezed and by +5.86% when stretched, so d ln m/d ln V is 3.01."]}, "run_times": {"this_property": ["r²SCAN relaxation in a fixed cell, 5 runs (8 atoms, 864 k-points, spin-polarised): from 8 s (1 step) to 45 s (3 steps) on 16 vCPUs, summing to 2.0 min."]}}